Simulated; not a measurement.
{"formula": "La2(SeO4)3", "space_group": "C2/c", "property": "electric field gradients and quadrupole couplings", "method": {"name": "r²SCAN", "program": "dft", "known_error": "In our tests on 74 crystals, 83 quadrupole couplings of various elements lay typically 10% from the measured ones, and within 25% four times in five, though small ones can be far off."}, "notes": ["The gradients are for atoms at rest. Vzz is the tensor's principal value of largest size. A coupling is the size of eQVzz/h, for the isotope's tabulated quadrupole moment Q (Stone, IAEA, INDC(NDS)-0833, 2021). A site's number counts its element's sites in the structure's order.", "The remaining notes are on the crystal's structure and ground state.", "The gap in r²SCAN is typically 20 to 30% too narrow, by our tests."], "caution": "The crystal's structure or ground state is in some doubt; see the notes after the results.", "structure": {"cell": {"a": 22.697, "b": 7.084, "c": 7.196, "beta": 107.19}, "sites": [["La", "8f", 0.1321, 0.1469, 0.1263], ["Se", "4e", 0, 0.1714, 0.25], ["Se", "8f", 0.1845, 0.3192, 0.6752], ["O", "8f", 0.0278, 0.2932, 0.1026], ["O", "8f", 0.0592, 0.0358, 0.3646], ["O", "8f", 0.1463, 0.4846, 0.1114], ["O", "8f", 0.1495, 0.1819, 0.798], ["O", "8f", 0.1802, 0.1891, 0.4824], ["O", "8f", 0.2453, 0.1381, 0.1929]], "relaxed_in": "r²SCAN", "starting_structure": "a guess, made by putting other elements into another crystal's structure, and relaxing or resizing it with learned potentials"}, "values": {"sites": {"La": {"Vzz_1e21_V_per_m2": -5.69, "asymmetry": 0.22, "Vzz_axis": "at 60° to its shortest bond (to O)", "isotope": "139La", "quadrupole_coupling_size_MHz": 28.3, "highest_NQR_line_MHz": 6.04}, "Se1": {"Vzz_1e21_V_per_m2": -6.08, "asymmetry": 0.41}, "Se2": {"Vzz_1e21_V_per_m2": 2.75, "asymmetry": 0.7}, "O1": {"Vzz_1e21_V_per_m2": 17.4, "asymmetry": 0.01, "isotope": "17O", "quadrupole_coupling_size_MHz": 10.8, "highest_NQR_line_MHz": 3.23}, "O2": {"Vzz_1e21_V_per_m2": 16.2, "asymmetry": 0.11, "isotope": "17O", "quadrupole_coupling_size_MHz": 10.0, "highest_NQR_line_MHz": 3.0}, "O3": {"Vzz_1e21_V_per_m2": 17.4, "asymmetry": 0.06, "isotope": "17O", "quadrupole_coupling_size_MHz": 10.8, "highest_NQR_line_MHz": 3.23}, "O4": {"Vzz_1e21_V_per_m2": 16.5, "asymmetry": 0.15, "isotope": "17O", "quadrupole_coupling_size_MHz": 10.2, "highest_NQR_line_MHz": 3.06}, "O5": {"Vzz_1e21_V_per_m2": 17.2, "asymmetry": 0.12, "isotope": "17O", "quadrupole_coupling_size_MHz": 10.6, "highest_NQR_line_MHz": 3.18}, "O6": {"Vzz_1e21_V_per_m2": 17.8, "asymmetry": 0.04, "isotope": "17O", "quadrupole_coupling_size_MHz": 11.0, "highest_NQR_line_MHz": 3.3}}}, "ground_state": {"method": "r²SCAN", "program": "dft", "energy_above_hull_meV_per_atom": 0, "magnetic_order": "none"}, "notes_on_the_results": {"notes": ["The remaining notes are on the crystal's structure and ground state.", "Learned potentials relaxed some other structures of this formula and put them higher, and DFT didn't calculate them, so one may still be lower."]}, "run_times": {"this_property": ["r²SCAN single point with electric field gradients (34 atoms, 72 k-points): 17 s on 16 vCPUs (AMD EPYC)."]}}